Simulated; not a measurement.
{"formula": "NaAc2InTe4", "space_group": "P2/m", "property": "orbital make-up of the electronic states", "method": {"name": "r²SCAN+rVV10, with Löwdin's projections of the states", "program": "our DFT code", "known_error": "In our tests on 61 crystals, our DFT code and VASP agreed within 0.05 eV on a centre and 1 point on a share nine times in ten, but another choice of orbitals often changes a share by 10 to 60% of itself, and typically moves a centre by 0.1 eV, or by 0.3 for an early metal's d and 0.7 for a metal's p."}, "notes": ["Our DFT code projects the states on free atoms' orbitals, made orthogonal by Löwdin's method, and our own script averages over energy, so counts and shares are approximate.", "A shell's centre is the mean energy of the middle 80% of its filled states, over all its element's atoms, and its marks are the means around their 10% and 90% points. Its count includes its share of the bonds, so a formally empty shell has one too.", "The shares of the highest filled and the lowest empty state are means over any states that are degenerate with them. Those within 0.3 eV can differ, since a flatter band nearby can outweigh that state.", "The rest of the states lies in shells that aren't named, such as most elements' outer s, or in no orbital, as between the atoms. Most metals' empty p shells aren't projected on, so their neighbours' counts and shares take in part of that weight.", "The d shell of Ac is wide enough to take in part of the neighbours' states, so its weight in the filled states can be too high.", "The f shell of Ac is empty in the free atom, so its count is mixed in from other states, and its weight in the filled states depends much on the projection.", "These states are calculated without spin–orbit coupling, which would split In 5p and Te 5p.", "The remaining notes are on the crystal's structure and ground state.", "Without spin–orbit coupling, a narrow gap in r²SCAN+rVV10 of a compound of Sb, Te, Hg or Tl can be too wide as well as too narrow."], "structure": {"cell": {"a": 8.247, "b": 4.756, "c": 8.214, "beta": 109.59}, "sites": [["Na", "1a", 0, 0, 0], ["In", "1e", 0.5, 0.5, 0], ["Ac", "1f", 0, 0.5, 0.5], ["Ac", "1g", 0.5, 0, 0.5], ["Te", "2m", 0.2463, 0, 0.7425], ["Te", "2n", 0.2498, 0.5, 0.2548]], "relaxed_in": "r²SCAN+rVV10", "starting_structure": "a calculated one from the Alexandria database"}, "values": {"filled_shells": {"In 5s": {"electrons_per_atom": 1.9, "centre_eV": -3.31, "lower_mark_eV": -5.2, "upper_mark_eV": -0.6}, "In 5p": {"electrons_per_atom": 1.1, "centre_eV": null, "lower_mark_eV": null, "upper_mark_eV": -2.2}, "Ac 6d": {"electrons_per_atom": 1.9, "centre_eV": null, "lower_mark_eV": null, "upper_mark_eV": -1.5}, "Ac 5f": {"electrons_per_atom": 0.4, "centre_eV": -3.23, "lower_mark_eV": -10.5, "upper_mark_eV": -1.5}, "Te 5s": {"electrons_per_atom": 1.7, "centre_eV": -10.85, "lower_mark_eV": -11.3, "upper_mark_eV": -10.1}, "Te 5p": {"electrons_per_atom": 4.6, "centre_eV": -2.47, "lower_mark_eV": -3.8, "upper_mark_eV": -1.5}}, "shares_within_0.3_eV_of_the_valence_band_top_percent": {"Te 5p": 50, "In 5s": 35, "Ac 6d": 4, "Ac 5f": 4, "Te 5s": 2, "In 5p": 1, "the rest": 3}, "shares_within_0.3_eV_of_the_conduction_band_bottom_percent": {"Ac 6d": 78, "Te 5p": 9, "Ac 5f": 2, "Te 5s": 1, "the rest": 9}, "shares_of_the_highest_filled_state_percent": {"Te 5p": 54, "In 5s": 37, "Ac 5f": 5, "Te 5s": 2, "the rest": 3}, "shares_of_the_lowest_empty_state_percent": {"Ac 6d": 83, "Te 5p": 7, "the rest": 10}}, "ground_state": {"method": "r²SCAN+rVV10", "program": "our DFT code", "energy_above_hull_meV_per_atom": 67, "magnetic_order": "none"}, "notes_on_the_results": {"notes": ["Part of In 5p lies far down, among the s bands, which pull its lower mark down to −10.9 eV, and can pull its centre too, which comes out at −4.07 eV, so neither is given as a value.", "Part of Ac 6d lies far down, among the s bands, which pull its lower mark down to −10.9 eV, and can pull its centre too, which comes out at −3.59 eV, so neither is given as a value.", "Energies are from the valence-band top, and states are counted down to −12 eV, or −17 for In 5s, In 5p, Ac 6d, Te 5s and Te 5p. A shell may have gaps between its marks, so its centre is a mean and needn't be a level. Weight in a distant band can pull a mark far out, and the centre too."]}, "run_times": {"this_property": ["Our DFT code, r²SCAN+rVV10 single point with density of states (8 atoms, 96 k-points, 588-point k-mesh for the density of states): 42 s on 16 vCPUs (Intel Xeon)."]}}